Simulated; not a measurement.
{"formula": "Mn5VO8", "space_group": "C2/m", "property": "orbital make-up of the electronic states", "method": {"name": "r²SCAN+U (U = 1.7 eV on Mn and 1 eV on V), with Löwdin's projections of the states", "program": "our DFT code", "known_error": "In our tests on eleven compounds of Cr to Ni, VASP's U, which acts on other orbitals than our DFT code's, gave the d states 1 to 9 points more of the valence edge, in one made the lowest empty state another band's, and moved the d states' centre up by up to 0.4 eV and the anion's p down by up to 0.6 in the five where those were compared, while another choice of orbitals often changes a share by 10 to 60% of itself."}, "notes": ["Our DFT code projects the states on free atoms' orbitals, made orthogonal by Löwdin's method, and our own script averages over energy, so counts and shares are approximate.", "A shell's centre is the mean energy of the middle 80% of its filled states, over all its element's atoms, and its marks are the means around their 10% and 90% points. Its count includes its share of the bonds, so a formally empty shell has one too.", "What a shell has below the lowest energy that is counted, as in the 2s bands of N, O and F, is left out, so its count can be short.", "Energies are from the valence-band top, and states are counted down to −12 eV. A shell may have gaps between its marks, so its centre is a mean and needn't be a level. Weight in a distant band can pull a mark far out, and the centre too.", "The U lowers the filled states of the shell that it acts on and raises the empty ones, so these figures depend on its size.", "The shares of the highest filled and the lowest empty state are means over any states that are degenerate with them. Those within 0.3 eV can differ, since a flatter band nearby can outweigh that state.", "The rest of the states lies in shells that aren't named, such as most elements' outer s, or in no orbital, as between the atoms. Most metals' empty p shells aren't projected on, so their neighbours' counts and shares take in part of that weight.", "The remaining notes are on the crystal's structure and ground state.", "In our tests on oxides of divalent Mn or Ni, the gap in r²SCAN with a U was mostly too narrow, by up to 1.8 eV.", "r²SCAN+U can choose the wrong magnetic order, or give one to a crystal that really has none."], "caution": "The crystal's structure or ground state is in some doubt; see the notes after the results.", "structure": {"cell": {"a": 19.6, "b": 6.223, "c": 5.392, "beta": 99.6}, "sites": [["Mn", "2a", 0, 0, 0], ["Mn", "2b", 0, 0.5, 0], ["Mn", "4h", 0, 0.2482, 0.5], ["Mn", "4i", 0.367, 0, 0.2396], ["Mn", "8j", 0.1322, 0.2453, 0.2567], ["V", "4i", 0.2137, 0, 0.8043], ["O", "4i", 0.0551, 0, 0.3227], ["O", "4i", 0.1843, 0, 0.086], ["O", "4i", 0.3055, 0, 0.865], ["O", "4i", 0.4294, 0, 0.6044], ["O", "8j", 0.0571, 0.2761, 0.8953], ["O", "8j", 0.1843, 0.2239, 0.6369]], "relaxed_in": "r²SCAN+U (U = 1.7 eV on Mn and 1 eV on V)", "starting_structure": "a calculated one from the Materials Project"}, "values": {"filled_shells": {"Mn 3d": {"electrons_per_atom": 5.1, "centre_eV": -2.78, "lower_mark_eV": -5.4, "upper_mark_eV": -0.5}, "V 3d": {"electrons_per_atom": 2.9, "centre_eV": -4.84, "lower_mark_eV": -6.0, "upper_mark_eV": -1.6}, "O 2p": {"electrons_per_atom": 5.1, "centre_eV": -3.97, "lower_mark_eV": -5.8, "upper_mark_eV": -1.3}}, "shares_within_0.3_eV_of_the_valence_band_top_percent": {"Mn 3d": 52, "O 2p": 42, "V 3d": 2, "the rest": 3}, "shares_within_0.3_eV_of_the_conduction_band_bottom_percent": {"Mn 3d": 53, "O 2p": 37, "V 3d": 1, "the rest": 8}, "shares_of_the_highest_filled_state_percent": {"Mn 3d": 49, "O 2p": 47, "V 3d": 1, "the rest": 3}, "shares_of_the_lowest_empty_state_percent": {"Mn 3d": 54, "O 2p": 35, "V 3d": 1, "the rest": 10}, "other_spins_edge_below_the_valence_band_top_eV": 0.08, "other_spins_edge_above_the_conduction_band_bottom_eV": 0.71, "top_and_bottom_have_opposite_spins": true}, "ground_state": {"method": "r²SCAN+U", "program": "our DFT code", "energy_above_hull_meV_per_atom": 0, "magnetic_order": "ferrimagnetic"}, "notes_on_the_results": {"notes": ["The remaining notes are on the crystal's structure and ground state.", "In rougher runs, whose k-points may differ, another magnetic order has nearly the lowest one's energy, and a gap in r²SCAN+U that is about 0.6 eV narrower.", "The electrons with a U may settle in several states, and this is the lowest that a search found in this cell."]}, "run_times": {"this_property": ["Our DFT code, r²SCAN+U single point with density of states (28 atoms, 5×5×5 k-mesh, 1,100-point k-mesh for the density of states, spin-polarised): 4.1 min on 16 vCPUs (AMD EPYC)."]}}